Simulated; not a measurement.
{"formula": "Ca2Sn", "space_group": "Fm-3m", "property": "large polarons", "method": {"name": "r²SCAN, by Fröhlich's model and Feynman's solution of it, from the band masses, the Born charges and the vibrations at Γ", "program": "dft", "known_error": "In our tests on six simple semiconductors and halides, the electrons' coupling lay within 20% of the value that follows from measurements in five (listed by Devreese, arXiv:cond-mat/0004497) and was half of it in CuCl (whose measured phonon we took from memory), and holes, edges of d or f bands and compounds of Pb, Bi or Po weren't tested."}, "notes": ["Spin–orbit coupling is left out. Where an edge is made of the levels of Sn, other than s levels, it can change that carrier's mass severalfold, and the other values change with the mass.", "Masses are in electron masses, at the polar phonons' energy from each band edge, and α is the Fröhlich coupling. The model leaves out short-range forces, which can trap a carrier whatever its α.", "The remaining notes are on the crystal's structure and ground state.", "With spin–orbit coupling a gap in r²SCAN is usually too narrow, so it needn't be nearer the real one than the gap without."], "caution": "Some of these results are doubtful; see the notes after them.", "structure": {"cell": {"a": 7.544}, "sites": [["Ca", "8c", 0.25, 0.25, 0.25], ["Sn", "4a", 0, 0, 0]], "relaxed_in": "r²SCAN", "starting_structure": "a calculated one from the Alexandria database"}, "values": {"electron_frohlich_coupling": 0.552, "electron_polaron_binding_meV": 13, "electron_polaron_mass_m_e": 0.47, "hole_frohlich_coupling": 1.51, "hole_polaron_binding_meV": 35, "hole_polaron_mass_m_e": 4.8, "mean_longitudinal_polar_phonon_meV": 23}, "ground_state": {"method": "r²SCAN", "program": "dft", "energy_above_hull_meV_per_atom": 12, "magnetic_order": "none"}, "notes_on_the_results": {"notes": ["ε∞ is 9.84 and ε₀ is 14.9, and 1/ε∞ − 1/ε₀, as a mean over directions, is 0.0345. The longitudinal polar modes that screen most lie at about 23 meV.", "Electrons, at X: the conductivity mass is 0.42, and α uses ⟨√m⟩² = 0.43. Summed over the polar modes, α is 0.55, and with a mean phonon of 23 meV the length √(ħ/2mω) is 19.9 Å. The polaron is bound by 12.6 meV, and its mass is 0.47.", "Holes, at L: the conductivity mass is 3.6, and α uses ⟨√m⟩² = 3.2, over 2 bands. Summed over the polar modes, α is 1.51, and with a mean phonon of 23 meV the length √(ħ/2mω) is 7.3 Å. The polaron is bound by 34.9 meV, and its mass is 4.8. The bands' mixing, which is left out, would make the polaron heavier. By direction and band, the masses run from about 0.30 to 26 or more, so one mass stands for them only roughly.", "With so narrow a calculated gap, ε∞ and a light band's mass can be far off, and the polarons' values with them.", "The remaining notes are on the crystal's structure and ground state.", "The crystal lies 12 meV per atom above another structure of this formula, one from the Materials Project in space group Pnma.", "At its size, the gap in r²SCAN is typically 20 to 40% too narrow, by our tests, and can be under half the real one."]}, "run_times": {"this_property": ["r²SCAN DFPT Γ-point phonons, permittivity and Born charges with their ground state (3 atoms, 6×6×6 k-mesh, further k-points of its own for the field's response): 33 s on 4 vCPUs (Intel Xeon).", "r²SCAN single point with band energies, 2 runs (3 atoms, 6×6×6 k-mesh): 6 s (bands at 35 k-points) and 9 s (bands at 56 k-points) on 4 vCPUs (Intel Xeon).", "Together these used 3.2 vCPU-minutes."]}}